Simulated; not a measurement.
{"formula": "Ca2AuIn8", "space_group": "P4/mmm", "property": "Bader charges", "method": {"name": "r²SCAN, with Bader's analysis of the density", "program": "our DFT code", "known_error": "In our tests on over 100 crystals, our DFT code's and VASP's mean charges of an element differed by 0.01 e in the median, and by about 0.3 e at most, in perchlorates, where our DFT code's match a calculation with all the electrons."}, "notes": ["Sites are numbered by element in the order of the structure's list, and are given only where an element's atoms differ by 0.05 e or more.", "A Bader charge is not an oxidation state: in a salt it's usually smaller, and in an alloy it also counts how the atoms share the space.", "Our own script averages the atoms' charges, and gives any maximum of the density on a bond between two like atoms of a non-metal or metalloid to those atoms.", "Electrons between the atoms, as in an electride, count as an atom's unless the density has a maximum there.", "The values leave out spin–orbit coupling."], "values": {"mean_charges_e": {"Ca": 1.3, "Au": -1.1, "In": -0.19}, "charges_of_unlike_sites_e": {"In1": -0.43, "In2": -0.42, "In3": 0.05}, "mean_basin_volumes_Å3": {"Ca": 14.5, "Au": 26.1, "In": 27.7}}, "structure": {"cell": {"a": 4.772, "c": 12.163}, "sites": [["Ca", "2g", 0, 0, 0.3129], ["Au", "1a", 0, 0, 0], ["In", "2e", 0, 0.5, 0.5], ["In", "2h", 0.5, 0.5, 0.3069], ["In", "4i", 0, 0.5, 0.1304]], "relaxed_in": "r²SCAN", "starting_structure": "a calculated one from the Alexandria database"}, "ground_state": {"method": "r²SCAN", "program": "our DFT code", "energy_above_hull_meV_per_atom": 35, "magnetic_order": "none"}, "run_times": {"this_property": ["Our DFT code, r²SCAN single point with Bader charges (11 atoms, 324 k-points): 22 s on 4 vCPUs (AMD EPYC)."]}}